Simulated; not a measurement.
{"formula": "CaRuPdSi2", "space_group": "I-4m2", "property": "plasma frequency and Fermi velocity", "method": {"name": "r²SCAN", "program": "The DFT code and BoltzTraP2 26.3.1", "known_error": "In our tests on 28 metals, its plasma frequencies missed the measured ones by 13% in the median and were mostly too high, most of all in the magnets Fe and FeSn, at 1.7 and 2.6 times the measured."}, "notes": ["BoltzTraP2 interpolated the bands from 264 irreducible k-points. The sums over the Fermi surface are at 300 K, without spin–orbit coupling. The plasma frequency is Drude's, unscreened. All electrons are taken to have one mean free path λ, which isn't calculated. Correlations that make electrons heavier are left out."], "values": {"plasma_frequency_eV": 4.38, "rms_fermi_velocity_1e5_m_per_s": 6.42, "resistivity_times_mean_free_path_1e-16_ohm_m2": 16.7, "lowest_plasma_frequency_eV": 4.08, "highest_plasma_frequency_eV": 4.92, "resistivity_times_mean_free_path_along_best_axis_1e-16_ohm_m2": 14.1, "resistivity_times_mean_free_path_along_worst_axis_1e-16_ohm_m2": 18.4}, "structure": {"cell": {"a": 4.091, "c": 10.09}, "sites": [["Ca", "2a", 0, 0, 0], ["Ru", "2c", 0, 0.5, 0.25], ["Pd", "2d", 0, 0.5, 0.75], ["Si", "4e", 0, 0, 0.3751]], "relaxed_in": "r²SCAN", "starting_structure": "a calculated one from the Open Quantum Materials Database"}, "ground_state": {"method": "r²SCAN", "program": "dft", "energy_above_hull_meV_per_atom": 0, "magnetic_order": "none"}, "notes_on_the_results": {"notes": ["The plasma frequency is 4.08 eV in the ab plane and 4.92 along c, with a root mean square of 4.38. On their own k-mesh, these sums have 0.30 states per eV and atom at the Fermi level.", "The resistivity times λ is 18.4 × 10⁻¹⁶ Ω m² in the ab plane and 14.1 along c, with a harmonic mean of 16.7."]}, "run_times": {"this_property": ["r²SCAN single point with band energies, 3 runs (5 atoms, 512 k-points): from 13 s (bands at 89 k-points) to 21 s (bands at 264 k-points) on 4 vCPUs (AMD EPYC), summing to 54 s.", "BoltzTraP2, band interpolation and Boltzmann transport, 2 runs (5 atoms): 5 s (4 bands, 89 irreducible k-points) and 7 s (5 bands, 264 irreducible k-points) on 4 vCPUs (Intel Xeon).", "Together these used 4.4 vCPU-minutes."]}}